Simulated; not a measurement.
{"formula": "AgTa2F11", "space_group": "Ibam", "property": "orbital make-up of the electronic states", "method": {"name": "r²SCAN, with Löwdin's projections of the states", "program": "our DFT code", "known_error": "In our tests on 61 crystals, our DFT code and VASP agreed within 0.05 eV on a centre and 1 point on a share nine times in ten, but another choice of orbitals often changes a share by 10 to 60% of itself, and typically moves a centre by 0.1 eV, or by 0.3 for an early metal's d and 0.7 for a metal's p."}, "notes": ["Our DFT code projects the states on free atoms' orbitals, made orthogonal by Löwdin's method, and our own script averages over energy, so counts and shares are approximate.", "A shell's centre is the mean energy of the middle 80% of its filled states, over all its element's atoms, and its marks are the means around their 10% and 90% points. Its count includes its share of the bonds, so a formally empty shell has one too.", "What a shell has below the lowest energy that is counted, as in the 2s bands of N, O and F, is left out, so its count can be short.", "Energies are from the valence-band top, and states are counted down to −12 eV. A shell may have gaps between its marks, so its centre is a mean and needn't be a level. Weight in a distant band can pull a mark far out, and the centre too.", "The shares of the highest filled and the lowest empty state are means over any states that are degenerate with them. Those within 0.3 eV can differ, since a flatter band nearby can outweigh that state.", "The rest of the states lies in shells that aren't named, such as most elements' outer s, or in no orbital, as between the atoms. Most metals' empty p shells aren't projected on, so their neighbours' counts and shares take in part of that weight.", "These states are calculated without spin–orbit coupling, which would split Ta 5d.", "The remaining notes are on the crystal's structure and ground state.", "r²SCAN puts Cu's and Ag's filled d levels too high, so such a compound's gap is typically 1 to 2 eV too narrow, and can close.", "With spin–orbit coupling a gap in r²SCAN is usually too narrow, so it needn't be nearer the real one than the gap without."], "values": {"filled_shells": {"Ag 4d": {"electrons_per_atom": 9.9, "centre_eV": -0.29, "lower_mark_eV": -1.2, "upper_mark_eV": -0.1}, "Ta 5d": {"electrons_per_atom": 2.0, "centre_eV": -6.28, "lower_mark_eV": -7.6, "upper_mark_eV": -4.7}, "F 2p": {"electrons_per_atom": 5.5, "centre_eV": -4.62, "lower_mark_eV": -6.8, "upper_mark_eV": -3.2}}, "shares_within_0.3_eV_of_the_valence_band_top_percent": {"Ag 4d": 93, "F 2p": 5, "Ta 5d": 1, "the rest": 1}, "shares_within_0.3_eV_of_the_conduction_band_bottom_percent": {"Ta 5d": 74, "F 2p": 19, "the rest": 7}, "shares_of_the_highest_filled_state_percent": {"Ag 4d": 90, "F 2p": 9, "Ta 5d": 1, "the rest": 1}, "shares_of_the_lowest_empty_state_percent": {"Ta 5d": 76, "F 2p": 19, "the rest": 5}}, "structure": {"cell": {"a": 7.798, "b": 10.058, "c": 10.881}, "sites": [["Ag", "4a", 0, 0, 0.25], ["Ta", "8j", 0.1197, 0.3159, 0], ["F", "4d", 0.5, 0, 0], ["F", "8j", 0.1314, 0.7117, 0], ["F", "16k", 0.1033, 0.1836, 0.1234], ["F", "16k", 0.2438, 0.4077, 0.1228]], "relaxed_in": "r²SCAN", "starting_structure": "a calculated one from the Alexandria database"}, "ground_state": {"method": "r²SCAN", "program": "our DFT code", "energy_above_hull_meV_per_atom": 35, "magnetic_order": "none"}, "run_times": {"this_property": ["Our DFT code, r²SCAN single point with density of states (28 atoms, 4×4×4 k-mesh, 9×9×9 k-mesh for the density of states): 53 s on 16 vCPUs (AMD EPYC)."]}}